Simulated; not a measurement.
{"formula": "C24H8O6", "space_group": "P2_1/c", "property": "relaxed structure and formation energy", "method": {"name": "r²SCAN+rVV10", "program": "dft", "known_error": "On molecular and organic crystals with hydrogen in our tests, none with a Hubbard U, it put 14 formation energies 0.1 eV per atom below their measured enthalpies, and made volumes 5% too small, on average. Its competing phases and elements may have used any of our builds. Put on one zero, their energies agreed within 0.13 meV per atom in nine of ten, but about one magnetic run in fifty ended in another state."}, "notes": ["The hull is built from a list of measured and predicted phases of these elements, in the same method. Most of those were relaxed by a learned potential and then loosely by DFT, which in a few left the potential's cell as it was.", "The formation energy leaves out zero-point energy, which matters with so much hydrogen.", "The cohesive energy is relative to free atoms, and not to free molecules.", "An organic compound can lie far above the hull and still keep, since its bonds change only over high barriers.", "The groups are judged by their atoms' distances, and leave out bonds to metals.", "A label such as C1 counts that element's sites, in the structure's order.", "The formation energy is relative to graphite, H₂ molecules and O₂ molecules.", "Our list of phases has no other structure of this formula, so none was compared."], "caution": "Some of these results are doubtful; see the notes after them.", "structure": {"cell": {"a": 3.656, "b": 18.827, "c": 10.668, "beta": 94.98}, "sites": [["C", "4e", -0.0074, 0.1949, 0.0671], ["C", "4e", 0.0673, 0.5749, 0.5154], ["C", "4e", 0.1317, 0.6476, 0.5271], ["C", "4e", 0.1281, 0.0483, 0.0961], ["C", "4e", 0.1982, 0.5254, 0.6144], ["C", "4e", 0.1858, 0.17, 0.1756], ["C", "4e", 0.2566, 0.0969, 0.192], ["C", "4e", 0.3216, 0.2205, 0.2717], ["C", "4e", 0.3883, 0.6225, 0.1038], ["C", "4e", 0.3891, 0.5482, 0.7263], ["C", "4e", 0.4788, 0.0001, 0.6815], ["C", "4e", 0.4584, 0.072, 0.302], ["H", "4e", 0.0592, 0.7513, 0.4436], ["H", "4e", 0.285, 0.6687, 0.6098], ["H", "4e", 0.3217, 0.019, 0.5973], ["H", "4e", 0.4424, 0.604, 0.7433], ["O", "4e", 0.1861, 0.6087, 0.0118], ["O", "4e", 0.2742, 0.2161, 0.767], ["O", "4e", 0.4745, 0.6939, 0.1234]], "relaxed_in": "r²SCAN+rVV10", "before_relaxation": {"source": "a measured one from the Crystallography Open Database", "space_group": "P2_1/c", "cell": {"a": 3.74, "b": 18.95, "c": 10.75, "beta": 96}, "sites": [["C", "4e", 0.0205, 0.1917, 0.0643], ["C", "4e", 0.0591, 0.5739, 0.516], ["C", "4e", 0.1125, 0.6456, 0.5282], ["C", "4e", 0.1373, 0.0479, 0.0951], ["C", "4e", 0.2021, 0.5248, 0.6146], ["C", "4e", 0.2103, 0.1676, 0.173], ["C", "4e", 0.2741, 0.0951, 0.1898], ["C", "4e", 0.3524, 0.2171, 0.2686], ["C", "4e", 0.3655, 0.6202, 0.1057], ["C", "4e", 0.3963, 0.5472, 0.7249], ["C", "4e", 0.4646, 0, 0.6835], ["C", "4e", 0.4765, 0.0706, 0.2996], ["H", "4e", 0.0186, 0.741, 0.4471], ["H", "4e", 0.2442, 0.6636, 0.6021], ["H", "4e", 0.3289, 0.0167, 0.6094], ["H", "4e", 0.4353, 0.5963, 0.7383], ["O", "4e", 0.1701, 0.6062, 0.0131], ["O", "4e", 0.3114, 0.2211, 0.7642], ["O", "4e", 0.4423, 0.6906, 0.1261]]}}, "values": {"formation_energy_eV_per_atom": -0.248, "energy_above_hull_meV_per_atom": 198, "cohesive_energy_eV_per_atom": 6.06, "band_gap_eV": 1.19, "gap_is_direct": true, "least_direct_gap_eV": 1.19, "density_g_per_cm3": 1.78, "volume_Å3_per_atom": 9.63, "magnetic_order": "none", "covalent_groups_of_non_metals_per_formula_unit": {"C24H8O6": 1}, "dimensions_of_bonding": 0, "is_polar": false, "nearest_neighbours_Å": {"C–H": 1.08, "C–O": 1.2, "C–C": 1.38}, "neighbours": {"C1, C3, C10 and C11": "1 H at 1.08 Å and 2 C at 1.38 to 1.40 Å (C–C–C 120 to 121°)", "C2, C4, C5, C6, C7 and C12": "3 C at 1.38 to 1.46 Å", "C8 and C9": "2 O (1 at 1.20 to 1.21 and 1 at 1.38 to 1.39 Å) and 1 C at 1.45 to 1.46 Å", "H1, H2, H3 and H4": "1 C at 1.08 Å", "O1 and O2": "1 C at 1.20 to 1.21 Å", "O3": "2 C at 1.38 and 1.39 Å (125° apart)"}, "lowest_mixture_of_other_formulas": [{"formula": "C", "share_of_atoms": 0.605}, {"formula": "H2O", "space_group": "R-3", "share_of_atoms": 0.316, "formation_energy_eV_per_atom": -1.067, "structure_is_from": "the Materials Project"}, {"formula": "CO2", "space_group": "Pa-3", "share_of_atoms": 0.079, "formation_energy_eV_per_atom": -1.384, "structure_is_from": "the Materials Project"}], "energy_above_that_mixture_meV_per_atom": 198}, "measured": ["Measured at 223 K: a = 3.740 Å, b = 18.950 Å, c = 10.750 Å and β = 96.00° (Zeitschrift für Kristallographie - New Crystal Structures 217, 255, 2002; COD 8100631). The relaxed volume is 3.5% smaller. In the measured cell, the relaxed fractional coordinates put every atom but H within 0.18 Å of its measured place, and every H within 0.26 Å. A measured place of H is often rough, above all where it was found with X-rays, which hardly see H and put it too near the atom that it is bonded to."], "notes_on_the_results": {"notes": ["DFT reaches this structure both by itself and after a learned potential has taken the relaxation's first steps. No distortion of lower symmetry was looked for, except any that an order of spins or orbitals brings, so the crystal may be unstable against one.", "The strongest bonds, judged by their lengths, form separate C₂₄H₈O₆ groups, and the shortest contact between those is H–O at 2.18 Å. Between atoms other than H it is C–O at 3.04 Å.", "No moments survive from a start with parallel spins.", "The band gap is direct, at Γ.", "In our tests on crystals of molecules, so narrow a gap in r²SCAN+rVV10 was typically 25 to 40% narrower than HSE06's, which may itself be too narrow."]}, "run_times": {"relaxation_and_ground_state": ["The learned potential PET-MAD, first guess at the structure, which DFT may not use (76 atoms): 53 s on 4 vCPUs (AMD EPYC).", "r²SCAN+rVV10 single point, 2 runs (76 atoms, 12 k-points, spin-polarised): 23 to 30 s each on 16 vCPUs (Intel Xeon).", "r²SCAN+rVV10 relaxation, 4 runs (76 atoms): from 8 s (14 k-points, 2 steps) to 38 s (10 k-points, 12 steps) on 16 vCPUs, summing to 1.7 min.", "r²SCAN+rVV10 single point with band energies, 2 runs (76 atoms, 14 k-points): 13 s (bands at 34 k-points) and 15 s (bands at 5 k-points) on 16 vCPUs.", "Together these used 53 vCPU-minutes."]}}